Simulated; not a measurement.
{"formula": "ScHfZr2O", "space_group": "P4/mmm", "property": "relaxed structure and formation energy", "method": {"name": "r²SCAN", "program": "dft", "known_error": "On compounds other than oxides and halides in our tests, it missed measured formation enthalpies by 0.06 eV per atom and volumes by 1.6% on average. Its competing phases and elements may have used any of our builds. Put on one zero, their energies agreed within 0.13 meV per atom in nine of ten, but about one magnetic run in fifty ended in another state."}, "notes": ["A learned potential took the relaxation's first steps, and DFT finished it. No distortion of lower symmetry was looked for, except any that an order of spins or orbitals brings, so the crystal may be unstable against one.", "The values with spin–orbit coupling rest on a further run, with no atom moved. All the others leave it out.", "The hull is built from a list of measured and predicted phases of these elements, in the same method. Most of those were relaxed by a learned potential and then loosely by DFT, which in a few left the potential's cell as it was.", "In our tests the cohesive energies of 22 transition metals missed by 0.4 eV per atom on average, and a compound carries its elements' errors in proportion.", "The states at the Fermi level are averaged over about 0.1 eV.", "The formation energy is relative to hcp Sc (ferromagnetic in r²SCAN, unlike the real metal; the moments lower that metal by about 40 meV per Sc atom), hcp Hf, ω-Zr (lower in r²SCAN than its usual form) and O₂ molecules.", "Our list of phases has no other structure of this formula, so none was compared."], "values": {"formation_energy_eV_per_atom": -1.205, "energy_above_hull_meV_per_atom": 99, "cohesive_energy_eV_per_atom": 6.13, "band_gap_eV": 0.0, "states_at_fermi_level_per_eV_per_atom": 0.96, "unenhanced_sommerfeld_coefficient_mJ_per_K2_per_mol_of_atoms": 2.27, "density_g_per_cm3": 7.61, "volume_Å3_per_atom": 18.42, "magnetic_order": "none", "formation_energy_with_spin_orbit_eV_per_atom": -1.207, "band_gap_with_spin_orbit_eV": 0.0, "states_at_fermi_level_with_spin_orbit_per_eV_per_atom": 0.96, "dimensions_of_bonding": 3, "is_polar": false, "nearest_neighbours_Å": {"Sc–O": 2.18, "Zr–O": 2.3, "Hf–Zr": 3.17}, "neighbours": {"Sc": "2 O at 2.18 Å (180° apart), 8 Zr at 3.17 Å and 4 Hf at 3.25 Å", "Hf": "8 Zr at 3.17 Å and 4 Sc at 3.25 Å [cuboctahedron]", "Zr": "2 O at 2.30 Å (180° apart), 4 Sc at 3.17 Å, 4 Hf at 3.17 Å and 4 Zr at 3.25 Å", "O": "2 Sc at 2.18 Å and 4 Zr at 2.30 Å [OSc₂Zr₄ octahedron]"}, "lowest_mixture_of_other_formulas": [{"formula": "HfZr2", "space_group": "P6/mmm", "share_of_atoms": 0.6, "formation_energy_eV_per_atom": -0.03, "structure_is_from": "OQMD"}, {"formula": "Sc2O3", "space_group": "Ia-3", "share_of_atoms": 0.333, "formation_energy_eV_per_atom": -3.857, "structure_is_from": "the Materials Project"}, {"formula": "Sc", "share_of_atoms": 0.067}], "energy_above_that_mixture_meV_per_atom": 99}, "structure": {"cell": {"a": 4.597, "c": 4.358}, "sites": [["Sc", "1a", 0, 0, 0], ["Hf", "1c", 0.5, 0.5, 0], ["Zr", "2e", 0, 0.5, 0.5], ["O", "1b", 0, 0, 0.5]], "relaxed_in": "r²SCAN", "before_relaxation": {"source": "a calculated one from the Alexandria database", "space_group": "P4/mmm", "cell": {"a": 4.621, "c": 4.363}, "sites": [["Sc", "1a", 0, 0, 0], ["Hf", "1c", 0.5, 0.5, 0], ["Zr", "2e", 0, 0.5, 0.5], ["O", "1b", 0, 0, 0.5]]}}, "notes_on_the_results": {"notes": ["No lower state came from starting with parallel or opposed spins."]}, "run_times": {"relaxation_and_ground_state": ["The learned potential PET-MAD, first guess at the structure, which DFT may not use (5 atoms): 11 s on 4 vCPUs (AMD EPYC).", "r²SCAN single point, 18 runs: from 8 s (5 atoms, 360 k-points, light settings) to 43 s (10 atoms, 192 k-points, spin-polarised, light settings) on 4 vCPUs (Intel Xeon), summing to 5.3 min.", "r²SCAN single point (10 atoms, 192 k-points, spin-polarised, light settings): 15 s on 16 vCPUs (Intel Xeon).", "r²SCAN relaxation, 2 runs (5 atoms): 13 s (384 k-points, 5 steps) and 24 s (972 k-points, 4 steps) on 4 vCPUs (Intel Xeon).", "r²SCAN single point with band energies (5 atoms, 432 k-points, bands at 229 k-points): 22 s on 4 vCPUs (Intel Xeon).", "r²SCAN single point with density of states (5 atoms, 250 k-points, 2,000-point k-mesh for the density of states): 19 s on 4 vCPUs (Intel Xeon).", "r²SCAN+SOC single point with density of states (5 atoms, 250 k-points, 2,000-point k-mesh for the density of states): 14 s on 16 vCPUs (Intel Xeon).", "Together these used 35 vCPU-minutes."]}}